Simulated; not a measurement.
{"formula": "La2Rh4GaSb3", "space_group": "P-4m2", "property": "Bader charges", "method": {"name": "r²SCAN, with Bader's analysis of the density", "program": "our DFT code", "known_error": "In our tests on over 100 crystals, our DFT code's and VASP's mean charges of an element differed by 0.01 e in the median, and by about 0.3 e at most, in perchlorates, where our DFT code's match a calculation with all the electrons."}, "notes": ["Sites are numbered by element in the order of the structure's list, and are given only where an element's atoms differ by 0.05 e or more.", "A Bader charge is not an oxidation state: in a salt it's usually smaller, and in an alloy it also counts how the atoms share the space.", "Our own script averages the atoms' charges, and gives any maximum of the density on a bond between two like atoms of a non-metal or metalloid to those atoms.", "Electrons between the atoms, as in an electride, count as an atom's unless the density has a maximum there.", "The values leave out spin–orbit coupling.", "The remaining notes are on the crystal's structure and ground state.", "The magnetic orders were compared without spin–orbit coupling, which is strong on Rh, and can change which is lowest."], "caution": "The crystal's structure or ground state is in some doubt; see the notes after the results.", "structure": {"cell": {"a": 4.445, "c": 10.621}, "sites": [["La", "2g", 0, 0.5, 0.2574], ["Rh", "1a", 0, 0, 0], ["Rh", "1b", 0.5, 0.5, 0], ["Rh", "2g", 0, 0.5, 0.6232], ["Ga", "1c", 0.5, 0.5, 0.5], ["Sb", "1d", 0, 0, 0.5], ["Sb", "2g", 0, 0.5, 0.8665]], "relaxed_in": "r²SCAN", "starting_structure": "a calculated one from the Alexandria database"}, "values": {"mean_charges_e": {"La": 1.59, "Rh": -0.85, "Ga": 0.24, "Sb": 0.0}, "charges_of_unlike_sites_e": {"Rh1": -0.64, "Rh2": -0.64, "Rh3": -1.07}, "mean_basin_volumes_Å3": {"La": 22.0, "Rh": 21.0, "Ga": 15.7, "Sb": 22.0}}, "ground_state": {"method": "r²SCAN", "program": "our DFT code", "energy_above_hull_meV_per_atom": 3, "magnetic_order": "ferromagnetic", "kind_of_order_is_decided_in_this_method": false}, "notes_on_the_results": {"notes": ["The remaining notes are on the crystal's structure and ground state.", "The magnetic order is undecided, since the lowest states are too close to rank with confidence. DFT often gives a metal weak moments that the real one lacks, so this one's may not be real."]}, "run_times": {"this_property": ["Our DFT code, r²SCAN single point with Bader charges (10 atoms, 512 k-points, spin-polarised): 54 s on 16 vCPUs (AMD EPYC)."]}}